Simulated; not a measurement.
{"formula": "Rb3TlPu2O9", "space_group": "P-3m1", "property": "Bader charges", "method": {"name": "r²SCAN+U (U = 1 eV on Pu), with Bader's analysis of the density", "program": "our DFT code", "known_error": "In our tests on over 100 crystals, our DFT code's and VASP's mean charges of an element differed by 0.01 e in the median, and by about 0.3 e at most, in perchlorates, where our DFT code's match a calculation with all the electrons."}, "notes": ["Sites are numbered by element in the order of the structure's list, and are given only where an element's atoms differ by 0.05 e or more.", "A Bader charge is not an oxidation state: in a salt it's usually smaller, and in an alloy it also counts how the atoms share the space.", "Our own script averages the atoms' charges, and gives any maximum of the density on a bond between two like atoms of a non-metal or metalloid to those atoms.", "The values leave out spin–orbit coupling.", "The remaining notes are on the crystal's structure and ground state.", "The ground state's two gaps alone don't show whether spin–orbit coupling has inverted the bands.", "With spin–orbit coupling a gap in r²SCAN+U is usually too narrow, unless the bands are inverted, so it needn't be nearer the real one than the gap without.", "r²SCAN+U can choose the wrong magnetic order, or give one to a crystal that really has none."], "caution": "The crystal's structure or ground state is in some doubt; see the notes after the results.", "values": {"mean_charges_e": {"Rb": 0.87, "Tl": 0.98, "Pu": 2.7, "O": -1.0}, "charges_of_unlike_sites_e": {"O1": -1.06, "O2": -0.97}, "mean_basin_volumes_Å3": {"Rb": 23.9, "Tl": 22.7, "Pu": 13.5, "O": 15.0}}, "structure": {"cell": {"a": 6.18, "c": 7.744}, "sites": [["Rb", "1a", 0, 0, 0], ["Rb", "2d", "1/3", "2/3", 0.348], ["Tl", "1b", 0, 0, 0.5], ["Pu", "2d", "1/3", "2/3", 0.8488], ["O", "3e", 0.5, 0, 0], ["O", "6i", 0.1864, 0.8136, 0.7041]], "relaxed_in": "r²SCAN+U (U = 1 eV on Pu)", "starting_structure": "a calculated one from the Alexandria database"}, "ground_state": {"method": "r²SCAN+U", "program": "our DFT code", "energy_above_hull_meV_per_atom": 124, "magnetic_order": "antiferromagnetic", "kind_of_order_is_decided_in_this_method": false}, "notes_on_the_results": {"notes": ["The remaining notes are on the crystal's structure and ground state.", "The ground state's moments on plutonium are the spins alone, without the orbital moments that spin–orbit coupling brings. The real moments on plutonium, and their order, may be quite different, or they may vanish.", "The magnetic order is undecided, since a last start reached a state below the one that is given, and no other orders were tried there.", "Relaxed from the opposed order's symmetrised structure, with the net moment held at 4 μB in the primitive cell, the crystal reaches a state with parallel spins that lies 332 meV per Pu below the state that is given, with a gap of about 1.0 eV. That shifts atoms by up to 0.26 Å, and the gain includes any tilts or other moves that come with it. So it would distort, and the values are the undistorted crystal's."]}, "run_times": {"this_property": ["Our DFT code, r²SCAN+U single point with Bader charges (15 atoms, 144 k-points, spin-polarised): 3.0 min on 4 vCPUs (Intel Xeon)."]}}